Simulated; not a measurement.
{"formula": "SmIrIn2", "space_group": "Cmcm", "property": "Mössbauer parameters", "of": {"nucleus": "193Ir"}, "method": {"name": "r²SCAN", "program": "our DFT code", "known_error": "These runs use's own PAW data, which differ from the ground state's."}, "notes": ["Spin–orbit coupling is left out, which can move the gradients at and beside Ir and In. In our tests it moved some heavy elements' by next to nothing, and Bi's in Bi₂Se₃ by over half.", "The line was fitted to shifts from −2.26 to +0.26 mm/s, so one outside that range may be further off.", "The remaining notes are on the crystal's structure and ground state.", "Sm is calculated as trivalent, with its 4f electrons held in the core, so their moment and levels are left out. Its PAW file is pslibrary's, regenerated with an added f projector that was set by agreement with VASP.", "The ground state's values with spin–orbit coupling are our DFT code's without it, plus the changes that VASP finds in r²SCAN, since our DFT code can't add it with our PAW files that hold 4f electrons in the core."], "values": {"sites": {"Ir": {"isomer_shift_mm_per_s": 0.28, "quadrupole_splitting_mm_per_s": 1.91, "Vzz_1e21_V_per_m2": 11.5, "asymmetry": 0.71, "Vzz_axis": "along b (towards a neighbouring Sm)"}}}, "structure": {"cell": {"a": 4.361, "b": 10.303, "c": 7.958}, "sites": [["Sm", "4c", 0, 0.0701, 0.25], ["Ir", "4c", 0, 0.7806, 0.25], ["In", "8f", 0, 0.3552, 0.0513]], "relaxed_in": "r²SCAN", "starting_structure": "a calculated one from the Materials Project"}, "ground_state": {"method": "r²SCAN", "program": "our DFT code", "energy_above_hull_meV_per_atom": 0, "magnetic_order_without_4f_moments": "none"}, "notes_on_the_results": {"notes": ["The parameters are for atoms at rest. Velocities are for the γ ray of 73 keV. The splitting has the sign of eQVzz, for the ground level's tabulated quadrupole moment Q of +751 mb (Stone, IAEA, INDC(NDS)-0833, 2021).", "By Löwdin's projections in our DFT code, Ir's d orbitals hold 8.21 electrons, and dxy + dx²−y² − (dxz + dyz)/2 − dz² is −0.04, with z along the axis of Vzz. These counts move charge from anions to cations, so they compare only between sites with like neighbours, and to about 0.03 electron. A positive imbalance makes Vzz more positive, but uneven p orbitals, which aren't counted, often outweigh it.", "The isomer shift is against Ir metal, from the density at the nucleus by a straight line that is fitted to the measured shifts of 7 sites. So few sites make the known error itself unsure, and five of them are complex ions, which we calculated in salts of our own choice. Any hyperfine field from the 4f moments of Sm is left out."]}, "run_times": {"this_property": ["Our DFT code, r²SCAN single point with electric field gradients (8 atoms, 2,240 k-points): 2.7 min on 4 vCPUs (Intel Xeon).", "Our DFT code, r²SCAN single point with electric field gradients on a coarser k-mesh as a check (8 atoms, 1,024 k-points): 49 s on 4 vCPUs (Intel Xeon).", "Our DFT code, r²SCAN single point (8 atoms, 540 k-points): 31 s on 4 vCPUs (AMD EPYC).", "Together these used 16 vCPU-minutes."]}}